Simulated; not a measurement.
{"formula": "SrLa2Pd4Ge4", "space_group": "Immm", "property": "relaxed structure and formation energy", "method": {"name": "r²SCAN", "program": "dft", "known_error": "On alloys and other crystals with few anions or none in our tests, it missed measured formation enthalpies by 0.05 eV per atom and volumes by 1.5% on average. Its competing phases and elements may have used any of our builds. Put on one zero, their energies agreed within 0.13 meV per atom in nine of ten, but about one magnetic run in fifty ended in another state."}, "notes": ["A learned potential took the relaxation's first steps, and DFT finished it. No distortion of lower symmetry was looked for, except any that an order of spins or orbitals brings, so the crystal may be unstable against one.", "The hull is built from a list of measured and predicted phases of these elements, in the same method. Most of those were relaxed by a learned potential and then loosely by DFT, which in a few left the potential's cell as it was.", "In our tests the cohesive energies of 22 transition metals missed by 0.4 eV per atom on average, and a compound carries its elements' errors in proportion.", "The states at the Fermi level are averaged over about 0.1 eV.", "A label such as Pd1 counts that element's sites, in the structure's order.", "Our list of phases has no other structure of this formula, so none was compared."], "values": {"formation_energy_eV_per_atom": -0.889, "energy_above_hull_meV_per_atom": 15, "cohesive_energy_eV_per_atom": 4.67, "band_gap_eV": 0.0, "states_at_fermi_level_per_eV_per_atom": 0.63, "unenhanced_sommerfeld_coefficient_mJ_per_K2_per_mol_of_atoms": 1.5, "density_g_per_cm3": 7.57, "volume_Å3_per_atom": 21.57, "magnetic_order": "none", "dimensions_of_bonding": 3, "is_polar": false, "nearest_neighbours_Å": {"Pd–Ge": 2.49, "Ge–Ge": 2.51, "La–Ge": 3.28, "Sr–Pd": 3.3}, "neighbours": {"Sr": "4 Pd at 3.30 Å and 8 Ge at 3.31 Å", "La": "6 Ge (2 at 3.28 and 4 at 3.32 Å) and 8 Pd (4 at 3.30, 2 at 3.36 and 2 at 3.38 Å) [1 more Ge at 3.90 Å]", "Pd1": "4 Ge (2 at 2.51 and 2 at 2.57 Å), 4 Pd at 3.07 Å and 4 La (2 at 3.36 and 2 at 3.38 Å)", "Pd2": "3 Ge (1 at 2.49 and 2 at 2.51 Å), 2 Sr at 3.30 Å and 4 La at 3.30 Å", "Ge1": "1 Ge at 2.51 Å, 2 Pd at 2.51 Å, 2 La at 3.28 Å and 4 Sr at 3.31 Å", "Ge2": "5 Pd (1 at 2.49, 2 at 2.51 and 2 at 2.57 Å) and 4 La at 3.32 Å [1 more La at 3.90 Å]"}, "lowest_mixture_of_other_formulas": [{"formula": "La3Pd4Ge4", "space_group": "Immm", "share_of_atoms": 0.5, "formation_energy_eV_per_atom": -0.966, "structure_is_from": "the Materials Project"}, {"formula": "Sr2LaPd4Ge4", "space_group": "Immm", "share_of_atoms": 0.5, "formation_energy_eV_per_atom": -0.841, "structure_is_from": "OQMD"}], "energy_above_that_mixture_meV_per_atom": 15}, "structure": {"cell": {"a": 4.301, "b": 4.372, "c": 25.241}, "sites": [["Sr", "2a", 0, 0, 0], ["La", "4j", 0.5, 0, 0.3522], ["Pd", "4i", 0, 0, 0.2491], ["Pd", "4j", 0.5, 0, 0.099], ["Ge", "4i", 0, 0, 0.4503], ["Ge", "4j", 0.5, 0, 0.1978]], "relaxed_in": "r²SCAN", "before_relaxation": {"source": "a calculated one from the Open Quantum Materials Database", "space_group": "Immm", "cell": {"a": 4.294, "b": 4.403, "c": 25.438}, "sites": [["Sr", "2a", 0, 0, 0], ["La", "4j", 0.5, 0, 0.3519], ["Pd", "4i", 0, 0, 0.2498], ["Pd", "4j", 0.5, 0, 0.0982], ["Ge", "4i", 0, 0, 0.4502], ["Ge", "4j", 0.5, 0, 0.1969]]}}, "notes_on_the_results": {"notes": ["The formation energy is relative to fcc Sr (ferromagnetic in r²SCAN, unlike the real metal; the moments lower that metal by about 8 meV per Sr atom), double hcp La, fcc Pd (ferromagnetic in r²SCAN, unlike the real metal; the moments lower that metal by about 10 meV per Pd atom) and diamond Ge.", "No lower state came from starting with parallel spins."]}, "run_times": {"relaxation_and_ground_state": ["The learned potential PET-MAD, first guess at the structure, which DFT may not use (11 atoms): 11 s on 4 vCPUs (AMD EPYC).", "r²SCAN single point, 5 runs (11 atoms): from 11 s (128 k-points, light settings) to 30 s (400 k-points) on 4 vCPUs (AMD EPYC), summing to 94 s.", "r²SCAN relaxation, 2 runs (11 atoms): 17 s (400 k-points, 4 steps) and 20 s (200 k-points, 5 steps) on 16 vCPUs (AMD EPYC).", "r²SCAN single point with band energies (11 atoms, 200 k-points, bands at 171 k-points): 17 s on 16 vCPUs (AMD EPYC).", "Together these used 21 vCPU-minutes."]}}